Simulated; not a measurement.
{"property": "core-level binding energies and their shifts (XPS)", "surface": "bare Mo(110)", "species": "GaMe3 (trimethylgallium), after a reaction on the surface. It is split into CH3Ga (bonded to the surface's Mo) and 2 × CH3 (bonded to the surface's Mo). Within the adsorbate 2 Ga–C bonds opened.", "structure_from": "r²SCAN+rVV10 in our DFT code relaxed it, after a search with a learned potential. That search was for the whole adsorbate and met this product on the way, so other products may lie lower, and the barrier to it wasn't calculated. In that functional it lies at -3.84 eV from the clean slab and the free adsorbate.", "series": ["Core levels of the products of the adsorption of compounds of Ga on bare Mo(110), changing the ligands", "Core levels of the products of the adsorption of the compounds MMe3 on bare Mo(110), changing the central atom M", "Core levels of the products of the adsorption of GaMe3 on the close-packed faces of bare metals, changing the metal", "Core levels of the products of the adsorption of GaMe3 on the metals, nitrides and oxides that meet in selective deposition, changing the surface"], "slab": "The slab was cut from the bulk crystal, with 4 atomic layers. The lowest 2 are held at the bulk's places. Here its cell has 64 Mo, Ga, 3 C and 9 H in all, on 1.12 nm², which makes 0.89 of the added species per nm².", "definition": "A binding energy is the energy that takes one electron out of that atom's core shell, with the other electrons relaxed and the nuclei held, as in the main line of an X-ray photoelectron spectrum (XPS). It counts from the Fermi level. For a shift from a gas, the clean face's work function is added. A shift is this line less the other, so that a positive one is a higher binding energy. Its initial-state part is the change in the depth of the shell's Kohn–Sham level without a hole, and its final-state part is the rest, which is negative where the hole is better screened. Satellites, multiplets and vibrations are left out.", "method": "Plane-wave PAW DFT in VASP 6.6.1, in r²SCAN, RPBE and PBEsol, all on that one structure, with a cutoff of 450 eV, real-space projectors, Gaussian smearing of 0.15 eV, a Γ-centred 3×3 mesh, and the Coulomb kernel cut off across the vacuum. The PAW files are Mo_sv, Ga_d, C and H. Each energy is the difference of two self-consistent total energies, with and without the hole (ΔSCF). The hole is spherical and has no spin, and the rest of the core is frozen. The runs have no spin. The electron goes to the Fermi level. Our own classical correction, for a charge and its mirror image with the calculated dipole, takes out the repulsion of the hole's periodic images. Charges are Bader's, from critic2, and count the hole's own. They're only a rough guide to a shift, since a hole makes its atom's basin swell, and the border between two atoms of one element moves easily. So a species' gain of Bader electrons overstates what the hole draws from the slab, most of all where its atom is bonded to the surface. A bond here is a distance within about 0.4 Å of the sum of two covalent radii.", "scale": "The calculation gives only differences, so each functional is made to match one measured line of each element, which no shift depends on: Ga 2p3/2 at 1116.4 eV from the Fermi level in gallium (as given by the X-Ray Data Booklet); C 1s at 290.84 eV in CH4 gas (as given by Wang and Chong, 2025); Mo 3d5/2 at 227.9 eV from the Fermi level in molybdenum (as given by the X-Ray Data Booklet).", "known_errors": "Our lab check was on faces of metals, clean and with atoms or small molecules. r²SCAN missed 19 measured shifts of the substrate's own top atoms by 0.07 eV on average, or 20% of their mean size (RPBE by 0.06 eV and PBEsol by 0.06 eV), and by 0.1 at most, and had the right sign in 15 of the 15 of 0.2 eV or more. It missed 34 binding energies by 0.20 eV on average, or 0.05% (RPBE by 0.26 eV and PBEsol by 0.27 eV), and by 0.7 at most. In a change of those from one species or surface to another it missed by 0.29 eV, or 23% of the changes' mean size. That met our own marks. It had no case like this one, with such a species on this sort of substrate, so these values' errors may be larger. The scale of Ga is set in a metallic crystal, and carries over to other materials less well. On such scales r²SCAN's binding energies of gases were off from measurements by -0.1 to +0.1 eV for Sn, -1.2 to -0.3 eV for Ti, -1.1 to -0.3 eV for Cr, +0.3 to +0.4 eV for Fe and +0.2 to +0.9 eV for Co (at most 0.3%), and no other element was tested. A distance between such a line and another element's has that error too, and shifts between like compounds should be surer. On the molecules by which we chose the PAW files, r²SCAN's shifts differed on average from those of all-electron PySCF, whose whole core relaxes, by 0.04 eV for Ga (2%; 4 molecules; 0.29 eV in the final-state part alone), 0.05 eV for C (1%; 10 molecules; 0.03 eV in the final-state part alone) and 0.17 eV for Mo (3%; 4 molecules; 0.04 eV in the final-state part alone). In tests on Al, Cu or Ru, a line moved by 0.02 eV on average and 0.07 at most with the holes twice as far apart, at the same coverage (6 holes, in PBEsol); by 0.01 eV on average and 0.02 at most with a finer k-mesh (6 holes, in PBEsol); by 0.04 eV on average and 0.14 at most with a cutoff of 600 eV and exact projectors (6 holes, in r²SCAN). At the top of a tall species the holes' distance moved one by 0.11 eV. No thicker slab of a metal was tested. No shift of a surface species from a free molecule was checked against measurements, and such a one also has the error of the face's vacuum level. The lines are for this coverage, and include the field of the species in the other cells. In three PBEsol tests outside metals, a quarter of the coverage moved a line by 0.14 to 0.37 eV, or 14 to 27% of the species' change to the vacuum level. A line also depends on its structure: bonds 0.02 Å shorter moved one molecule's Hf 4f by 0.22 eV.", "substrate": {"about": "Its own lines are of a hole in a supercell of 64 atoms of the bulk crystal, at the slab's calculated lattice. The scales' crystals have lattices of their own, so even a pure metal's line can differ a little from the one that sets its scale.", "binding_energy_eV": {"Mo 3d5/2": {"r²SCAN": 227.9, "RPBE": 227.9, "PBEsol": 227.9}}, "clean_face's_work_function_eV": {"r²SCAN": 4.63, "RPBE": 4.45, "PBEsol": 4.74}, "work_function_with_the_species_in_r²SCAN_eV": 4.12}, "lines": [{"line": "Ga 2p3/2", "atom": "Ga1", "which_is": "Ga in CH3Ga, bonded to C, and to 4 Mo of the surface", "atoms_like_it_with_itself": 1, "bond_lengths_ang": {"C": [1.96], "surface Mo": [2.58, 2.65, 2.81, 3.09]}, "height_over_the_clean_face's_outermost_heavy_atom_ang": 2.0, "binding_energy_eV": {"r²SCAN": 1115.79, "RPBE": 1115.84, "PBEsol": 1115.85}, "shifts": [{"from": "free GaMe3's Ga bonded to 3 C", "eV": {"r²SCAN": -2.73, "RPBE": -2.72, "PBEsol": -2.48}, "initial-state_part_in_r²SCAN_eV": 0.84, "final-state_part_in_r²SCAN_eV": -3.57}], "in_r²SCAN": {"bader_charge_without_and_with_the_hole_e": [0.22, -0.02], "species'_gain_of_bader_electrons_with_the_hole": 1.19, "correction_for_the_hole's_images_already_included_eV": 0.0}}, {"line": "C 1s", "atom": "C2", "which_is": "C in CH3, bonded to 3 H, and to 3 Mo of the surface", "atoms_like_it_with_itself": 2, "bond_lengths_ang": {"H": [1.11, 1.12, 1.12], "surface Mo": [2.26, 2.43, 2.47]}, "height_over_the_clean_face's_outermost_heavy_atom_ang": 1.8, "binding_energy_eV": {"r²SCAN": 284.12, "RPBE": 284.18, "PBEsol": 284.24}, "shifts": [{"from": "free GaMe3's C bonded to 3 H and Ga", "eV": {"r²SCAN": -0.82, "RPBE": -0.93, "PBEsol": -0.7}, "initial-state_part_in_r²SCAN_eV": 2.23, "final-state_part_in_r²SCAN_eV": -3.05}], "in_r²SCAN": {"bader_charge_without_and_with_the_hole_e": [-0.56, -1.3], "species'_gain_of_bader_electrons_with_the_hole": 0.66, "range_of_the_like_atoms'_initial-state_shifts_from_this_one_eV": [0.0, 0.07], "correction_for_the_hole's_images_already_included_eV": 0.0}}, {"line": "C 1s", "atom": "C3", "which_is": "C in CH3Ga, bonded to 3 H and Ga", "atoms_like_it_with_itself": 1, "bond_lengths_ang": {"H": [1.09, 1.09, 1.09], "Ga": [1.96]}, "height_over_the_clean_face's_outermost_heavy_atom_ang": 4.0, "binding_energy_eV": {"r²SCAN": 283.59, "RPBE": 283.7, "PBEsol": 283.72}, "shifts": [{"from": "free GaMe3's C bonded to 3 H and Ga", "eV": {"r²SCAN": -1.35, "RPBE": -1.41, "PBEsol": -1.22}, "initial-state_part_in_r²SCAN_eV": 0.88, "final-state_part_in_r²SCAN_eV": -2.23}], "in_r²SCAN": {"bader_charge_without_and_with_the_hole_e": [-0.41, -1.2], "species'_gain_of_bader_electrons_with_the_hole": 0.84, "correction_for_the_hole's_images_already_included_eV": -0.12}}, {"line": "Mo 3d5/2", "atom": "Mo4", "which_is": "surface Mo bonded to 10 Mo, and to C and Ga of the species", "atoms_like_it_with_itself": 1, "bond_lengths_ang": {"Mo": "2.70 to 3.18", "species C": [2.47], "species Ga": [3.09]}, "height_over_the_clean_face's_outermost_heavy_atom_ang": 0.1, "binding_energy_eV": {"r²SCAN": 227.82, "RPBE": 227.8, "PBEsol": 227.81}, "shifts": [{"from": "the substrate's own line", "eV": {"r²SCAN": -0.07, "RPBE": -0.09, "PBEsol": -0.09}, "initial-state_part_in_r²SCAN_eV": 0.08, "final-state_part_in_r²SCAN_eV": -0.15}], "in_r²SCAN": {"bader_charge_without_and_with_the_hole_e": [0.2, -0.25], "correction_for_the_hole's_images_already_included_eV": 0.0}}, {"line": "Mo 3d5/2", "atom": "Mo5", "which_is": "surface Mo bonded to 10 Mo, and to C of the species", "atoms_like_it_with_itself": 5, "bond_lengths_ang": {"Mo": "2.65 to 3.17", "species C": [2.43]}, "height_over_the_clean_face's_outermost_heavy_atom_ang": 0.0, "binding_energy_eV": {"r²SCAN": 227.74, "RPBE": 227.73, "PBEsol": 227.73}, "shifts": [{"from": "the substrate's own line", "eV": {"r²SCAN": -0.15, "RPBE": -0.17, "PBEsol": -0.16}, "initial-state_part_in_r²SCAN_eV": -0.01, "final-state_part_in_r²SCAN_eV": -0.14}], "in_r²SCAN": {"bader_charge_without_and_with_the_hole_e": [0.14, -0.3], "range_of_the_like_atoms'_initial-state_shifts_from_this_one_eV": [-0.05, 0.03], "correction_for_the_hole's_images_already_included_eV": 0.0}}, {"line": "Mo 3d5/2", "atom": "Mo6", "which_is": "surface Mo bonded to 10 Mo, and to Ga of the species", "atoms_like_it_with_itself": 3, "bond_lengths_ang": {"Mo": "2.66 to 3.22", "species Ga": [2.58]}, "height_over_the_clean_face's_outermost_heavy_atom_ang": 0.0, "binding_energy_eV": {"r²SCAN": 227.59, "RPBE": 227.58, "PBEsol": 227.58}, "shifts": [{"from": "the substrate's own line", "eV": {"r²SCAN": -0.31, "RPBE": -0.32, "PBEsol": -0.32}, "initial-state_part_in_r²SCAN_eV": -0.25, "final-state_part_in_r²SCAN_eV": -0.06}], "in_r²SCAN": {"bader_charge_without_and_with_the_hole_e": [-0.06, -0.52], "range_of_the_like_atoms'_initial-state_shifts_from_this_one_eV": [-0.02, 0.17], "correction_for_the_hole's_images_already_included_eV": 0.0}}], "agreement_of_the_functionals": {"shifts_whose_sign_they_agree_on": 5, "shifts_whose_sign_they_disagree_on": 0, "other_shifts_within_0.1_eV_of_zero_in_one_or_more": 1, "their_mean_span": "0.12 eV, or 13% of the shifts' mean size"}, "clean_face's_top_atoms'_binding_energies_in_r²SCAN_eV": ["Mo bonded to 10 Mo, 0.0 Å deep: 227.71", "Mo bonded to 14 Mo, 2.1 Å deep: 228.03"], "structure": {"about": "In Å, with z along the outward normal. The atoms with lines are numbered, and the rest of the species and the slab's nearest atoms follow.", "cell_ang": [[10.891, 0.0, 0.0], [-3.63, 10.268, 0.0], [0.0, 0.0, 22.0]], "atoms": ["Ga1 0.00 0.00 0.00", "C2 1.75 -3.25 -0.25", "C3 0.03 -0.33 1.93", "Mo4 1.92 -1.45 -1.94", "Mo5 4.75 -1.44 -2.01", "Mo6 1.12 1.12 -2.04", "C 5.01 0.24 -0.28", "H 5.97 0.65 0.12", "H 4.97 -0.81 0.11", "H 4.22 0.79 0.29", "H 0.99 -0.02 2.36", "H -0.13 -1.39 2.14", "H -0.77 0.24 2.41", "H 0.79 -3.63 0.16", "H 2.54 -3.83 0.28", "H 1.83 -2.21 0.15", "Mo 6.53 1.08 -1.99", "Mo 0.20 -3.99 -1.97", "Mo 2.93 -4.04 -2.01", "Mo 3.78 1.12 -2.00", "Mo 5.62 -0.17 -4.16", "Mo -0.79 -1.47 -2.06", "Mo 2.00 2.40 -4.20", "Mo 0.18 -0.17 -4.18", "Mo 3.79 -2.74 -4.16", "Mo 1.09 -2.74 -4.16", "Mo 5.62 -4.00 -2.03", "Mo 0.16 3.68 -2.04", "Mo 7.49 -1.48 -2.04", "Mo 2.91 -0.17 -4.17", "Mo -1.66 1.10 -1.98", "Mo 6.52 -2.74 -4.17", "Mo -0.73 2.40 -4.17", "Mo 2.90 3.67 -2.06"]}, "run_times": ["the ground state of a slab in VASP, in PBEsol and then RPBE and then r²SCAN (77 atoms): 3,505 s on 16 vCPUs (AMD EPYC).", "a core hole of a slab in VASP, in PBEsol and then RPBE and then r²SCAN, 6 runs (77 atoms): 1,880 to 3,945 s each on 16 vCPUs (AMD EPYC, Intel Xeon)."]}